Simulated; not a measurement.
{"property": "capture of carriers at a defect's level", "host": "α-Al₂O₃", "formula": "Al2O3", "space_group": "R-3c", "defect": "Ca on a site of Al next to Ga on a site of Al", "symbol": "Ca_Al–Ga_Al", "level": "(+2/+1)", "series": ["Capture at the levels of Ca_Al–Ga_Al in α-Al₂O₃", "Capture at the (+2/+1) level of Ca_Al in α-Al₂O₃, alone and with a neighbouring defect", "Capture at the (+2/+1) level of Ga_Al in α-Al₂O₃, alone and with a neighbouring defect"], "method": "Every value is calculated by DFT, and not measured, in our plane-wave PAW DFT code. Each is under its method's name: the screened hybrid HSE06; DD-r²SCAN, which is r²SCAN with a share of 1/ε∞ = 0.322 of unscreened exact exchange; the middle-range hybrid HISS; or plain r²SCAN, whose gap is too narrow. The cell has 190 sites, on r²SCAN's lattice, with one mean-value k-point and smooth cutoffs centred on 510 eV (HSE06 and HISS) and 540 eV (DD-r²SCAN and r²SCAN). Each charge's start came from a search of many sites, shapes and spins in r²SCAN and HSE06, on an earlier build. HSE06 relaxed those starts. To find two states that a downhill path joins, one charge's structure is then given the other charge and relaxed. Each method relaxed both states at those spins, and followed each along the line through the minima, with closed shells kept unpolarised. Lower electronic states were searched for at both minima's structures, and not at the other points. The points take a looser SCF tolerance than the default, which moved a test's energy by under 0.2 meV. Where the carrier leaves its orbital on the defect, the difference of the two curves is extended as a straight line. Levels have Kumagai and Oba's correction (Phys. Rev. B 89, 195205), and count from that method's own band edges. The ions beyond the cell are added, as a second vibration that a point charge displaces, to the relaxation energies, Huang–Rhys factors, light, barriers and cross-sections. Cross-sections follow Alkauskas, Yan and Van de Walle (Phys. Rev. B 90, 075202), on each method's anharmonic curves. All take HSE06's electron–phonon coupling with the bands within 26 meV of the edge, uncorrected for the cell's charge, and a point charge's Sommerfeld factor at HSE06's harmonic mean mass. That analysis is by our own code. There is no spin–orbit coupling, dispersion term, vibrational entropy or narrowing of the gap by vibrations.", "lab_check": {"result": "This kind missed most of the marks that were set before it was compared with measurements. Only its levels passed. The figures are HSE06's, mostly for Si, Ge and GaN, and no gate oxide or silicon nitride was checked.", "levels": "Passed in HSE06 and DD-r²SCAN, and missed in the other two. 55 of 57 were found, and missed by 0.13 eV on average (10% of the gap), and by up to 0.67. DD-r²SCAN's missed by 0.13, HISS's by 0.18 and r²SCAN's by 0.28. Differences within a host missed by 0.14 eV, which is 90% of their mean size, though those over 0.2 eV had the right sign in 93% of pairs. The only three in oxides (Ga₂O₃ and ZnO) were all about 0.4 eV too shallow (34 to 71% of their depth). HSE06's gaps of GaN and AlN are 8% too narrow, and the other hybrids' 5 to 16% too wide. Oxides' gaps may be further off.", "relaxation_energies": "Missed. 20 were too large by 0.17 eV on average (53% of the measured mean), as an offset and not a factor, and the other hybrids' were larger still. In GaN about 0.07 eV of that comes from how the measured ones are defined. Changes within a host were good to 28%, and those over 0.1 eV had the right sign in 96% of pairs. Ten phonon energies were 37% too low, largely as they leave out the ions beyond the cell.", "light": "Missed. All 16 energies were too low, by 0.45 eV on average (17%; DD-r²SCAN's missed by 12% and HISS's by 11%) and by up to 1.3 in ZnO, though changes over 0.2 eV within a host all had the right sign. Ten widths in GaN were within 11% on average, but their order was unreliable.", "cross_sections": "Missed badly. 30 of 44 got a value. The 16 that release under three times their relaxation energy were off by a median factor of 10, and by up to 10⁵. The other 14 were off by a median factor of about 6,000, and by up to 10¹⁰ or more, nearly all too low, as were all 7 at attractive centres.", "barriers": "Missed. The cross-sections' own had a value for only 11, which missed by 0.02 eV on average, or as much as their size. Of the 16 classical barriers on the curves, 8 were under 0.1 eV, and the rest were 0.12 to 2.3 eV. So a high barrier or a small cross-section here doesn't show that the real capture is slow."}, "known_error": "A random sample, of 69 levels of 25 defects, was repeated in HSE06 in a cell about twice as large, at one k-point. In gaps over 2 eV the levels moved by 0.3% of the gap on average, the relaxation energies by 1.5% of their mean and the barriers by 5% of theirs. In narrower gaps those were 1.3%, 7% and 27%, the last mostly in a few cases. Cross-sections typically moved under twofold, but at worst by over 10⁵ (in Ge). By the later, fuller set of those repeats, about one in nine distances between the minima, and one in seven Huang–Rhys factors, moved by 10% or more. Searching 26 crossings in all coordinates changed their barriers by about 20% of their mean, and lowered 5 by over 0.1 eV. In a small cell, VASP's HSE06 repeated 172 sums of the two relaxation energies to 0.3% of their mean in the wider gaps, and to 0.5% in the narrower. In one more it ended in another electronic state, and was 55% higher. A barrier that rests on an extended curve is rough. Searching 61 defects again, with three times the random moves, found a lower state at 7 of their 183 stable charges (4%).", "definitions": "Q is the mass-weighted distance along the straight line from the higher charge's minimum (x = 0) to the lower's (x = 1). A charge's relaxation energy is its energy at the other's structure above its own minimum. Its phonon energy is from the cell's curvature along Q about that minimum, and its Huang–Rhys factor counts the phonons in its relaxation. A barrier on the curves is the least classical energy at which the two states meet, with the carrier at its band's edge. Tunnelling or a crossing off the line can make a real activation energy far lower, and a repulsive centre's field adds to it. Marcus's is (released − λ)²/4λ, for the mean relaxation energy λ, where the two are within twofold. A capture is inverted if it releases more than the final charge's relaxation energy. Light's energies are vertical ones, between the level and that band's edge. They're given where they lie in the gap and both charges keep the carrier on the defect, and don't show that it glows. A width is at half height, for a Gaussian. It takes one vibration along the line for all those in the cell, and so is narrower than they would give wherever soft and stiff ones both take part. A cross-section is for direct capture by many phonons alone, into one final structure, and is the coefficient over √(3kT/m), with the density-of-states mass. It leaves out capture through excited or hydrogen-like states, other vibrations, Auger capture and light, so a real one can be far larger. The carrier is taken to be in its band, though many oxides trap holes by themselves. A host's atom between the sites, with an empty site beside it, has sometimes just swung aside by about 1 Å, with its bonds whole. A small v is a vacancy.", "notes_with_values_in_HSE06_unless_they_name_another_method": ["Some of these results are doubtful; see the notes after them."], "band_gap_eV": {"HSE06": 8.11, "DD-r²SCAN": 10.15, "HISS": 9.45, "r²SCAN": 7.15}, "level_above_valence_band_eV": {"HSE06": 0.33, "DD-r²SCAN": 1.32, "HISS": 0.76, "r²SCAN": -0.23}, "distance_between_the_minima_u½Å": {"HSE06": 1.69, "DD-r²SCAN": 2.12, "HISS": 1.9, "r²SCAN": 1.04}, "longest_move_of_an_atom_Å": {"HSE06": 0.17, "DD-r²SCAN": 0.19, "HISS": 0.19, "r²SCAN": 0.09}, "part_of_each_relaxation_energy_from_ions_beyond_the_cell_eV": 0.39, "states": [{"charge": 2, "net_spin_μB": 3, "structure_in_HSE06": "One Ca lies 0.32 Å from a 6-fold site of Al, with 6 O at 2.16 to 2.28 Å. One Ga lies on a 6-fold site of Al, with 6 O at 1.85 to 2.32 Å. Those two atoms are 3.39 Å apart.", "relaxation_is_a_rough_one_from_an_extended_curve_in": "HSE06 and r²SCAN", "relaxation_energy_eV": {"HSE06": 1.32, "DD-r²SCAN": 1.45, "HISS": 1.4, "r²SCAN": 0.57}, "phonon_energy_meV": {"HSE06": 53, "DD-r²SCAN": 50, "HISS": 53, "r²SCAN": 39}, "Huang_Rhys_factor": {"HSE06": 21.0, "DD-r²SCAN": 25.0, "HISS": 23.0, "r²SCAN": 8.1}}, {"charge": 1, "net_spin_μB": 2, "structure_in_HSE06": "One Ca lies 0.32 Å from a 6-fold site of Al, with 6 O at 2.08 to 2.30 Å. One Ga lies on a 6-fold site of Al, with 6 O at 1.84 to 2.29 Å. Those two atoms are 3.35 Å apart.", "relaxation_energy_eV": {"HSE06": 1.48, "DD-r²SCAN": 1.89, "HISS": 1.93, "r²SCAN": 0.63}, "phonon_energy_meV": {"HSE06": 63, "DD-r²SCAN": 57, "HISS": 61, "r²SCAN": 59}, "Huang_Rhys_factor": {"HSE06": 21.0, "DD-r²SCAN": 30.0, "HISS": 29.0, "r²SCAN": 7.7}}], "electron_capture": {"reaction": "Ca_Al–Ga_Al(+2) + e⁻ → Ca_Al–Ga_Al(+1)", "centre": "attractive", "energy_released_eV": {"HSE06": 7.79, "DD-r²SCAN": 8.83, "HISS": 8.68, "r²SCAN": 7.38}, "barrier_rests_on_an_extended_curve_in": "HSE06, DD-r²SCAN, HISS and r²SCAN", "barrier_on_the_curves_eV": {"HSE06": "over 2.5", "DD-r²SCAN": "over 2.5", "HISS": "over 2.5", "r²SCAN": "over 2.5"}, "Marcus's_barrier_eV": {"HSE06": "over 2.5", "DD-r²SCAN": "over 2.5", "HISS": "over 2.5", "r²SCAN": "over 2.5"}, "emitted_light_eV": {"HSE06": 6.31, "DD-r²SCAN": 6.93, "HISS": 6.76, "r²SCAN": 6.75}, "its_width_at_0_K_eV": {"DD-r²SCAN": 0.81, "HISS": 0.88, "r²SCAN": 0.52}, "no_cross_section": "No usable electron–phonon coupling was obtained."}, "hole_capture": {"reaction": "Ca_Al–Ga_Al(+1) + h⁺ → Ca_Al–Ga_Al(+2)", "centre": "repulsive", "energy_released_eV": {"HSE06": 0.33, "DD-r²SCAN": 1.32, "HISS": 0.76, "r²SCAN": -0.23}, "barrier_rests_on_an_extended_curve_in": "HSE06, DD-r²SCAN and HISS", "barrier_on_the_curves_eV": {"DD-r²SCAN": 0.01}, "Marcus's_barrier_eV": {"HSE06": 0.21, "DD-r²SCAN": 0.02, "HISS": 0.12, "r²SCAN": 0.28}, "absorbed_light_that_frees_the_carrier_eV": {"HSE06": 1.8, "DD-r²SCAN": 3.22, "HISS": 2.69, "r²SCAN": 0.41}, "no_cross_section": "No usable electron–phonon coupling was obtained."}, "agreement_between_methods": {"the_level_lies": {"in the gap's lower half": "HSE06, DD-r²SCAN and HISS", "outside the gap": "r²SCAN"}, "the_lower_barrier_on_the_curves_is": {"the hole's": "HSE06, DD-r²SCAN, HISS and r²SCAN"}, "the_electron's_capture_is": {"inverted": "HSE06, DD-r²SCAN, HISS and r²SCAN"}, "the_hole's_capture_is": {"not inverted": "HSE06, DD-r²SCAN, HISS and r²SCAN"}, "range_of_λ_among_the_hybrids_as_percent_of_its_mean": 17}, "atoms_in_HSE06": {"orbital_that_takes_the_carrier": "By Löwdin's projections at x = 0.5 and one k-point, which can make like atoms differ, it has 40% on O6 (mostly p) and 34% on O13 (mostly p), and 11% on the half of the atoms that is furthest from the defect.", "bonds_and_near_distances_that_change_most_Å_from_+2_to_+1": ["O6–O13 2.14 → 2.38", "Al4–O13 1.968 → 1.810", "Al2–O13 2.132 → 1.985", "Al2–O12 1.821 → 1.909", "O6–Ca1 2.169 → 2.081", "Al3–O16 1.901 → 1.983", "Al1–O6 1.865 → 1.792"], "columns": "atom | place at x = 0, in Å from the defect's middle | move to x = 1, in Å | moments at x = 0 and 1, in μB | Bader charges likewise", "nearest_atoms": ["Ca1 | -0.02 -1.35 -1.01 | 0.05 0.05 -0.01 | 0.06 0.04 | 1.57 1.56", "Ga1 | 0.02 1.35 1.01 | -0.01 0.01 0.00 | 0.01 0.01 | 2.02 2.02", "O1 | 0.73 2.92 1.68 | 0.00 0.00 0.00 | 0.00 0.00 | -1.59 -1.59", "O2 | 0.96 -0.12 1.63 | -0.01 0.00 -0.01 | 0.01 0.01 | -1.60 -1.60", "O3 | -1.74 1.30 1.74 | 0.00 -0.01 0.00 | 0.00 0.00 | -1.61 -1.61", "O4 | -0.91 0.54 -0.46 | -0.01 0.02 0.00 | 0.27 0.33 | -1.38 -1.32", "O5 | 1.46 1.34 -0.51 | 0.00 -0.01 -0.01 | 0.00 0.00 | -1.65 -1.65", "O6 | -1.22 -3.07 -0.44 | 0.13 0.11 -0.01 | 0.41 0.00 | -1.34 -1.67", "O7 | 2.06 -1.56 -0.44 | 0.03 -0.01 0.01 | 0.40 0.39 | -1.35 -1.36", "O8 | 0.72 -0.04 -2.72 | 0.00 0.03 -0.03 | 0.01 0.00 | -1.68 -1.69", "O9 | -1.54 -1.38 -2.71 | 0.01 0.00 0.00 | 0.01 0.01 | -1.68 -1.68", "O10 | 0.75 -2.67 -2.71 | 0.02 0.01 -0.01 | 0.01 0.00 | -1.68 -1.69", "O11 | -0.78 2.76 -0.65 | 0.00 -0.03 0.02 | 0.57 0.52 | -1.19 -1.23", "O12 | -1.62 -1.22 1.61 | -0.03 -0.01 0.00 | 0.01 0.01 | -1.72 -1.72", "Al1 | -0.03 -4.24 0.40 | -0.01 0.06 -0.04 | 0.01 0.00 | 2.59 2.59", "Al2 | -2.43 -2.70 0.94 | 0.01 -0.08 -0.11 | 0.01 0.00 | 2.58 2.59", "O13 | -3.13 -4.04 -0.57 | -0.09 0.01 0.07 | 0.44 0.00 | -1.33 -1.72", "O14 | 3.85 -2.73 -0.58 | 0.02 0.00 0.00 | 0.45 0.46 | -1.31 -1.31", "Al3 | -2.37 -5.55 -1.39 | -0.05 0.07 0.06 | 0.01 0.00 | 2.59 2.59", "O15 | 1.64 1.28 -4.85 | 0.01 0.01 -0.01 | 0.00 0.00 | -1.72 -1.72", "Al4 | -4.83 -4.11 0.41 | 0.03 -0.01 -0.06 | 0.02 0.00 | 2.59 2.59", "O16 | -1.66 -6.76 -2.67 | -0.02 0.01 0.01 | 0.00 0.00 | -1.72 -1.72"]}, "curves_in_HSE06": {"columns": "x | Q in u½Å | the cell's energy in eV above its own minimum, of Ca_Al–Ga_Al(+2) | of Ca_Al–Ga_Al(+1). Brackets mark a point that the curve leaves out, as one charge's electrons are changing their state there or before it, and a dash one that wasn't obtained.", "points": ["-1.57 | -2.65 | 2.610 | –", "-1.16 | -1.97 | 1.408 | –", "-0.78 | -1.31 | 0.609 | –", "-0.40 | -0.67 | 0.155 | (1.293)", "0.00 | 0.00 | 0.000 | (1.082)", "0.25 | 0.42 | 0.057 | 0.726", "0.50 | 0.84 | 0.215 | 0.328", "0.75 | 1.27 | (0.427) | 0.083", "1.00 | 1.69 | (0.610) | 0.000", "1.33 | 2.24 | (0.818) | 0.145", "1.66 | 2.80 | – | 0.608", "1.99 | 3.37 | – | 1.410", "2.34 | 3.95 | – | 2.612"]}, "host_crystal": {"primitive_cell_Å": ["-4.7596 0.0000 0.0000", "2.3798 -4.1219 0.0000", "-2.3798 1.3740 4.3321"], "supercell_matrix": [[-2, -3, -1], [0, 2, -1], [3, 0, -1]], "nearest_image_Å": 12.7, "means_over_directions_in_r²SCAN": {"optical_permittivity": 3.1, "static_permittivity": 10.1, "mean_longitudinal_optical_phonon_meV": 108}, "masses_of_one_band_and_valley_in_HSE06": {"electron": {"density_of_states": 0.38, "harmonic_mean": 0.38}, "hole": {"density_of_states": 2.1, "harmonic_mean": 0.9}}}, "notes_on_the_results": {"notes_with_values_in_HSE06_unless_they_name_another_method": ["The search for starts, in HSE06 or r²SCAN, met a state well under its own lowest Ca_Al–Ga_Al(+2), at this charge or another, in which the host had rearranged further or another defect had formed. That state wasn't taken as a start.", "In the search for starts Ca_Al–Ga_Al(+2) had another spin within 0.1 eV, so its spin is undecided.", "The search for starts, in HSE06 or r²SCAN, met a state well under its own lowest Ca_Al–Ga_Al(+1), at this charge or another, in which the host had rearranged further or another defect had formed. That state wasn't taken as a start.", "In HSE06, DD-r²SCAN and HISS the carrier changes its orbital on the defect between the minima. The curves keep to one orbital, so barriers beyond that change are less sure.", "In r²SCAN the level lies outside the gap, so one of the two charges would give up its carrier to a band."]}, "run_times": ["HSE06 relaxation and search for lower electronic states in our DFT code, 3 runs (190 atoms): 25 to 40 s each on one H100.", "HSE06 in our DFT code: both charges' relaxations, the points of both curves, and the searches for lower electronic states (190 atoms): 182 s on one H100.", "HSE06 relaxation of the perfect supercell, and band edges in the primitive cell, in our DFT code (190 atoms): 22 s on one H200.", "HSE06 electron–phonon couplings with the band edges in our DFT code (190 atoms): 152 s on one H100.", "DD-r²SCAN in our DFT code: both charges' relaxations, the points of both curves, and the searches for lower electronic states (190 atoms): 316 s on one H100.", "DD-r²SCAN relaxation of the perfect supercell, and band edges in the primitive cell, in our DFT code (190 atoms): 14 s on one H200.", "HISS in our DFT code: both charges' relaxations, the points of both curves, and the searches for lower electronic states (190 atoms): 292 s on one H100.", "HISS relaxation of the perfect supercell, and band edges in the primitive cell, in our DFT code (190 atoms): 28 s on one H200.", "r²SCAN in our DFT code: both charges' relaxations, the points of both curves, and the searches for lower electronic states (190 atoms): 776 s on 32 vCPUs (Intel Xeon 6975P-C).", "r²SCAN relaxation of the perfect supercell, and band edges in the primitive cell, in our DFT code (190 atoms): 12 s on 32 vCPUs (AMD EPYC)."]}